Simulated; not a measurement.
{"formula": "KGaH4", "space_group": "Pnma", "property": "point defect", "of": {"defect": "interstitial Ga"}, "method": {"name": "r²SCAN supercell at one k-point, searched from several starting structures in PBEsol, corrected for its size, and set against HSE06's band edges", "program": "VASP 6.6.1, with our DFT code for the band edges and the permittivity, and pydefect 0.10.1 for the correction"}, "notes": ["Charges from +3 to −3 were calculated, in a supercell of 96 atoms whose images lie 11.5 Å apart. There, at one mean-value k-point, away from Γ, VASP relaxed 14 defect structures with PBEsol, and then, with r²SCAN, the best at each charge that the defect held. A relaxation stops, often at its first step in the second functional, once it is predicted to gain under 4 meV more in the first or 8 meV in the second, and that gain is counted. One that runs out of steps may have up to 50 meV left. The size correction (after Kumagai and Oba) uses a static permittivity of 6.0 to 8.2 by axis.", "The remaining notes are on the crystal's structure and ground state.", "The gap in r²SCAN is typically 20 to 30% too narrow, by our tests."], "caution": "Some of these results are doubtful; see the notes after them.", "structure": {"cell": {"a": 8.944, "b": 5.511, "c": 7.213}, "sites": [["K", "4c", 0.1793, 0.25, 0.1651], ["Ga", "4c", 0.0668, 0.25, 0.6905], ["H", "4c", 0.1998, 0.25, 0.546], ["H", "4c", 0.4078, 0.25, 0.904], ["H", "8d", 0.0835, 0.0175, 0.8198]], "relaxed_in": "r²SCAN", "starting_structure": "a measured one, of the deuterated compound, from the Crystallography Open Database"}, "values": {"stable_charges": null, "transition_levels": null, "formation_energy_with_fermi_level_at_valence_band_top_eV": null, "formation_energy_with_fermi_level_in_mid_gap_eV": null}, "ground_state": {"method": "r²SCAN", "program": "our DFT code", "energy_above_hull_meV_per_atom": 0, "magnetic_order": "none"}, "notes_on_the_results": {"notes": ["The band edges are HSE06's, by our DFT code, 6.2 eV apart. Aligned by the mean electrostatic potential, HSE06's valence-band top lies 0.43 eV below r²SCAN's, and its conduction-band bottom 0.26 eV above r²SCAN's, whose gap is 5.54 eV with the supercell's settings. Unless it is said below, a deep level stays put while those edges move, so its depth changes by that edge's shift.", "The defect's levels aren't settled, since at a charge of +3 and −3 the whole cell rearranged. Started from the same rearrangement, the perfect supercell gains nothing that matters in PBEsol, so the rearrangement is the defect's own, and reaches too far for this cell.", "The study goes on without counting those runs of the defect, so none of the numbers below is settled. That leaves no calculated state at a charge of +3, though one there may be stable. It may lie far lower, so any formation energy below may be far too high, and any charge beyond those that were calculated is a guess. As the Fermi level rises through the gap, the defect's charge goes from +2 to +1, then 0, then −1, then −2. (+2/+1) lies 1.50 eV above the valence-band top and 4.74 eV below the conduction-band bottom. (+1/0) lies 4.16 eV above the valence-band top and 2.08 eV below the conduction-band bottom. (0/−1) lies 4.19 eV above the valence-band top and 2.05 eV below the conduction-band bottom. (−1/−2) lies 5.68 eV above the valence-band top and 0.56 eV below the conduction-band bottom.", "At a charge of +2, with one unpaired electron and 43% of the atoms' spin on one Ga, it has 5 H at 1.68 to 1.94 Å, and 6 H atoms have moved 0.8 to 0.9 Å off their sites. At a charge of +1, it has 3 H at 1.98 to 2.10 Å, and one H atom has moved 0.9 Å away from it. At a charge of 0, with one unpaired electron and 53% of the atoms' spin on one Ga, it has 2 H at 2.01 to 2.04 Å, and 2 H atoms have moved 0.8 to 1.0 Å away from it. At a charge of −1, it has 2 H at 1.69 Å, and one H atom has moved 2.2 Å away from it. At a charge of −2, with one unpaired electron and 45% of the atoms' spin on one Ga, it has 1 H at 1.70 Å, and 3 H atoms have moved 1.6 to 2.1 Å off their sites.", "Formation energy, not settled: 2.05 eV with the Fermi level in mid-gap (−2.57 eV at the valence-band top and 0.47 eV at the conduction-band bottom), with a chemical potential, counted from the element at 0 K, of −0.07 eV for Ga, in equilibrium with solid KGaH₂ (structure by analogy) and solid K₃Ga₁₃ from the Materials Project. By these energies the crystal can't form from H₂ at 1000 K and 1 bar (−0.71 eV for H), so the growth that needs the least of that gas is taken, whether or not it is the best. Under the conditions that favour it least, it costs 0.42 eV more. Where the energy is below zero, the defect would form until it had moved the Fermi level.", "At a charge of 0 the defect can capture a hole from the valence-band top, which frees 4.16 eV. Its luminescence isn't settled, since its levels aren't, so these numbers are only for information. The atoms then move, by 7.2 amu^½ Å in mass-weighted distance, and give 1.08 eV to phonons, so the emission peaks at 3.08 eV. Of that relaxation, 0.36 eV is the correction for the cell's size, mostly for the ions' polarisation beyond it. The motion and its forces are only those within the cell. By the forces that set off that motion, the phonons' mean energy is 66 meV, and so the Huang–Rhys factor is 16. That makes the band 0.63 eV wide at half its height in the cold, and 0.68 eV at 300 K. The two states' parabolas cross 2.2 eV up, which is the classical barrier to capture without light. Any error in HSE06's gap passes into these energies.", "At a charge of +3, 0 and −3 at least one starting structure didn't settle, or rearranged the whole cell, and is left out.", "These further numbers aren't settled. States at a charge of +3 and −3 aren't counted, since the whole cell rearranged. If they are counted, then by r²SCAN's own states, at +3, +2, +1, 0, −1, −2 and −3, (+3/+1) lies 2.48 eV above the valence-band top, and (−1/−3) lies 0.87 eV below the conduction-band bottom.", "Each charge's spin was chosen at a k-point that splits degenerate levels, and in PBEsol unless another came close there, so a higher one may be the true one. Only its likeliest places were calculated, so a lower one may have been missed. At a charge of −1 it has pushed one H so far that it may have taken that atom's site, and left that atom as the interstitial. The two may then cost less apart. Only the nearest neighbours are listed, so longer bonds may be left out.", "The remaining notes are on the crystal's structure and ground state.", "An estimate puts this formula's other structure higher. It rests on a stored DFT result in ABINIT's r²SCAN, shifted by a fit to the scale of our DFT code's r²SCAN. Only the shift depends on a structure that a learned potential relaxed."], "on_the_method": {"known_error": "This sort of defect wasn't checked systematically, but donors' levels deeper than 0.1 eV were 0.4 eV from measured ones on average, and anion vacancies' 0.6 eV; formation energies were 0.5 eV off for Schottky and Frenkel pairs, nearly all in halides, and a like calculation of neutral oxygen vacancies was 0.8 eV off."}}, "run_times": {"this_property": ["Our DFT code, r²SCAN single point (24 atoms, 36 k-points): 10 s on 4 vCPUs (AMD EPYC).", "Our DFT code, HSE06 single point with band energies (24 atoms, 16 k-points, bands at 5 k-points): 77 s on 16 vCPUs (AMD EPYC).", "Our DFT code, r²SCAN single point with band energies (24 atoms, 64 k-points, bands at 4 k-points): 13 s on 4 vCPUs (AMD EPYC).", "Our DFT code, r²SCAN DFPT Γ-point phonons, permittivity and Born charges with their ground state (24 atoms, 36 k-points, further k-points of its own for the field's response): 31 s on 16 vCPUs (AMD EPYC).", "pydefect, finite-size charge corrections, 22 runs: 2 to 4 s each on 4 vCPUs, summing to 54 s.", "Its runs, timed or not, include those on the perfect crystal, and any on an element, but not those behind its hull of competing phases."]}}